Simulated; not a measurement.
{"formula": "ScV2Ga4", "space_group": "I4/mmm", "property": "surface energy and work function", "of": {"face": "(1 0 0)", "termination": "2 Ga, with ScV2 at 1.29 Å beneath it as cut"}, "method": {"name": "r²SCAN on a slab", "program": "dft", "known_error": "In our r²SCAN tests on four faces of Fe and Ni, work functions were 0.25 to 1.0 eV too low, and Fe's mean surface energy matched measurement; other magnets' are untested."}, "notes": ["The slab was started in the crystal's magnetic order, and no other was tried at the face.", "The surface stress is rough: in our test on one face of a metal, it went from 0.8 to 1.9 N/m with the mesh and the thickness.", "The moments are sizes, for each element's outermost atoms, however deep those lie. Each is within a sphere whose radius is about 0.4 of its atom's shortest bond, so a change in that bond at the face changes the value by that alone.", "The cut breaks 23.6 V–Ga (2.68 Å), 11.8 Ga–Ga (2.78 Å), 11.8 Sc–Ga (2.75 Å) and 11.8 Sc–V (3.49 Å) bonds per nm², for the two new faces together.", "The slab is bare and stoichiometric. A learned potential (PET-OMat) chose its cut and starting positions, from which r²SCAN relaxed it. A reconstruction may have been missed, and no other thickness was tried."], "caution": "The crystal's structure or ground state is in some doubt; see the notes after the results.", "structure": {"cell": {"a": 6.468, "c": 5.24}, "sites": [["Sc", "2a", 0, 0, 0], ["V", "4d", 0, 0.5, 0.25], ["Ga", "8h", 0.301, 0.301, 0]], "relaxed_in": "r²SCAN", "starting_structure": "a calculated one from the Materials Project", "slab": {"atoms": 28, "thickness_A": 12.9, "surface_cell": {"a": 5.24, "b": 6.47, "gamma": 90.0}}}, "values": {"surface_energy_J_per_m2": 1.84, "work_function_eV": 4.56, "tensile_surface_stress_averaged_over_directions_N_per_m": 2.4, "outer_atoms_move_out_from_slab_middle_A": {"Ga": -0.01}, "moment_within_spheres_of_topmost_atoms_μB": {"V": 1.79}, "their_moment_within_spheres_in_the_crystal_μB": {"V": 1.57}}, "ground_state": {"method": "r²SCAN", "program": "dft", "energy_above_hull_meV_per_atom": 0, "magnetic_order": "antiferromagnetic"}, "notes_on_the_results": {"notes": ["The remaining notes are on the crystal's structure and ground state.", "Only some starts reach its moments, and DFT often gives such a metal moments that the real one lacks, so this one's may not be real."]}, "run_times": {"this_property": ["The learned potential PET-OMat, first guess at the structure, which DFT may not use (14 atoms): 7 s on 4 vCPUs (Intel Xeon).", "The learned potential PET-OMat, screening and relaxations of candidate slabs, 4 runs: from 60 s (at most 96 atoms, 1 face) to 3.1 min (at most 96 atoms, 9 faces) on 16 vCPUs (AMD EPYC), summing to 7.2 min.", "r²SCAN relaxation in a fixed cell, 3 runs (spin-polarised, cell with vacuum): from 76 s (28 atoms, 42 k-points, 5 steps) to 2.0 min (42 atoms, 30 k-points, 6 steps) on 16 vCPUs (AMD EPYC), summing to 4.9 min.", "r²SCAN single point, 6 runs (spin-polarised): from 42 s (14 atoms, 1,089 k-points) to 2.2 min (42 atoms, 66 k-points, cell with vacuum) on 16 vCPUs (AMD EPYC), summing to 8.2 min.", "Together these used 5.4 vCPU-hours.", "These runs were for 3 cuts of its faces together."]}}